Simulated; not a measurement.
{"material": "amorphous Ge₃₉Sb₃₁Te₃₀", "family": "selector and phase-change alloys", "design": {"base": "Ge", "second": "Te", "second_percent": 30, "third": "Sb", "third_percent": 31, "fourth": null, "fourth_percent": 0}, "nominal_atomic_percent": {"Ge": 39.0, "Sb": 31.0, "Te": 30.0}, "method": "One cell of this glass, which learned potentials quenched from the melt and DFT then relaxed. One cell's values scatter about the glass's. The melts were cooled under a load, which was chosen to bring six trial glasses near their measured densities. So fast a quench leaves more disorder than a real glass has, and the composition may really crystallise or unmix. VASP then calculated the cells in r²SCAN+rVV10 at one k-point, without spin. A cell counts as relaxed if no force is over 0.15 eV/Å. A learned potential proposes how the ions follow a strain or a field, and directions in which it slides are pinned. That can leave one cell's modulus a fifth too high. The moduli are Voigt's averages, an upper bound. Neighbours are counted within 0.4 Å of the sum of their covalent radii but not across four-membered rings, and their means are over the atoms. The mean bond length averages each kind of bond's median. The formation energy is from the elements' crystals and molecules, whose runs had their own cutoff and k-meshes, with no correction. The electrons' responses are plain r²SCAN's. The spectrum is of independent electrons on a finer mesh, with the empty bands raised by HSE06's shift. Tauc's line is fitted where α is 100,000 to 400,000 per cm. The index is at 1550 nm, from that spectrum alone. The index leaves out the defects' absorption, below the Tauc gap or under 0.25 eV in r²SCAN. A nearly gapless cell's index can be a fifth from the others'.", "check_against_measurements": {"summary": "Against measurements on chalcogenide films and glasses, this method's mean error, and its root-mean-square error in a change, were: density 3% low and 4% (32 cases, and 1 with no value); Young's modulus 14% low and 20% (32 cases); index 7% high and 11% (18 cases); dielectric constant κ 4% high and 24% (8 cases, and 2 with no value); Tauc gap 22% low and 29% (27 cases). Over amorphous materials of all sorts, they were 1% high and 2% for 50 bond lengths, and 1% high and 13% for 53 coordination numbers. Between like materials the Tauc gap did no better than predicting no change. There were too few cases to judge dielectric constant κ. No formation energy or thermal conductivity was compared.", "properties": {"density": {"bar": "met", "least_change_taken_as_resolved": "10%"}, "Young's modulus": {"bar": "missed, with an error in a change of 20%, against a bar of 13% and 44% for predicting no change", "least_change_taken_as_resolved": "22%"}, "refractive index": {"bar": "missed, with an error in a change of 11%, against a bar of 3.5% and 22% for predicting no change", "least_change_taken_as_resolved": "13%"}, "mean bond length": {"bar": "missed, with an error in a change of 2.7% among films, against a bar of 2% and 22% for predicting no change", "least_change_taken_as_resolved": "4%"}, "mean coordination number": {"bar": "missed, with an error in a change of 13% (15% among films), against a bar of 10% and 69% for predicting no change", "least_change_taken_as_resolved": "17%"}}, "failed": {"Tauc gap, between like materials": "an error in a change of 29%, against a bar of 9% and 24% for predicting no change"}}, "atoms_in_the_cell": {"Ge": 38, "Sb": 30, "Te": 29}, "density_g_per_cm3": 5.831, "youngs_modulus_gpa": 36.596, "mean_coordination": 3.155, "mean_bond_length_angstrom": 2.706, "formation_energy_ev_per_atom": 0.1, "bulk_modulus_gpa": 26.279, "shear_modulus_gpa": 14.432, "failures": [], "structure_from_the_learned_potential": {"cubic_cell_side_angstrom": 14.302, "positions_angstrom": {"Ge": [[7.211, 3.859, 12.389], [11.787, 1.504, 8.329], [3.756, 9.629, 7.753], [9.003, 9.578, 14.003], [5.868, 6.741, 10.022], [11.772, 11.483, 11.641], [5.044, 5.248, 5.877], [8.513, 2.108, 9.635], [4.041, 7.805, 11.63], [12.304, 12.588, 3.255], [10.765, 6.16, 13.397], [1.541, 5.004, 3.329], [7.904, 11.282, 12.532], [13.466, 13.317, 11.514], [4.651, 13.459, 0.036], [9.6, 12.513, 11.183], [2.742, 13.932, 12.859], [13.698, 8.319, 5.437], [13.166, 4.915, 6.514], [2.412, 4.254, 13.989], [4.742, 11.884, 7.853], [7.405, 9.66, 8.389], [8.063, 8.171, 1.64], [5.638, 8.057, 7.868], [3.057, 10.17, 12.606], [3.053, 12.222, 11.171], [9.797, 0.743, 11.301], [10.861, 4.127, 11.956], [8.083, 5.984, 10.978], [0.948, 12.632, 9.968], [11.239, 3.842, 7.658], [0.973, 14.196, 8.124], [12.205, 1.01, 10.741], [12.394, 9.852, 9.835], [13.836, 0.172, 4.188], [5.431, 4.464, 9.244], [0.279, 10.542, 8.984], [9.683, 4.346, 9.726]], "Sb": [[9.344, 0.847, 7.426], [3.032, 13.44, 6.523], [7.648, 1.184, 2.61], [11.586, 10.522, 14.169], [5.437, 12.902, 10.148], [12.423, 3.708, 2.126], [6.265, 4.834, 2.352], [8.804, 6.891, 5.371], [8.548, 12.732, 2.147], [4.876, 1.2, 1.706], [5.977, 2.19, 10.6], [12.421, 7.168, 10.127], [2.784, 10.158, 5.3], [9.448, 7.955, 8.066], [5.207, 3.669, 14.256], [6.197, 10.217, 10.804], [6.012, 7.628, 5.251], [5.196, 7.51, 1.837], [9.684, 8.031, 11.876], [9.073, 12.356, 8.604], [0.316, 13.551, 13.952], [0.22, 7.588, 12.19], [0.541, 10.659, 13.599], [11.15, 13.214, 0.869], [7.017, 11.577, 6.454], [4.462, 13.492, 3.911], [1.583, 2.452, 8.563], [1.439, 10.245, 2.015], [9.667, 3.196, 5.565], [2.025, 8.704, 9.487]], "Te": [[0.08, 6.829, 8.018], [11.357, 1.609, 3.755], [4.058, 3.784, 3.919], [12.955, 13.881, 6.939], [13.24, 3.093, 11.941], [12.476, 5.813, 4.101], [7.087, 13.637, 13.388], [1.968, 7.453, 4.982], [4.059, 1.598, 7.431], [9.348, 2.405, 13.376], [1.739, 12.975, 2.657], [0.08, 10.83, 6.391], [9.25, 5.761, 1.212], [11.0, 10.332, 7.619], [7.103, 4.224, 7.183], [13.132, 6.573, 0.137], [2.729, 1.94, 11.766], [10.038, 12.646, 4.63], [5.533, 10.846, 3.97], [2.265, 5.623, 11.584], [6.721, 0.604, 5.191], [5.908, 7.163, 13.427], [9.388, 9.122, 3.734], [13.053, 9.965, 3.009], [4.607, 10.859, 0.41], [3.319, 5.263, 7.848], [0.681, 2.621, 1.958], [0.562, 3.058, 5.909], [2.343, 6.556, 1.192]]}}, "structure_relaxed_by_dft": {"cubic_cell_side_angstrom": 14.228, "positions_angstrom": {"Ge": [[7.302, 3.828, 12.435], [11.719, 1.371, 8.116], [3.895, 9.421, 7.707], [8.912, 9.601, 13.907], [5.859, 6.626, 10.083], [11.622, 11.352, 11.362], [4.954, 5.106, 5.944], [8.502, 2.121, 9.657], [4.115, 8.05, 11.586], [12.092, 12.694, 3.085], [10.78, 6.216, 13.3], [1.366, 4.974, 3.424], [7.78, 11.294, 12.461], [13.323, 13.161, 11.374], [4.548, 13.438, 0.067], [9.438, 12.485, 11.013], [2.63, 13.925, 12.801], [13.333, 8.326, 5.754], [12.976, 4.941, 6.302], [2.395, 4.42, 14.194], [4.728, 11.741, 7.795], [7.567, 9.544, 8.319], [8.122, 8.182, 1.641], [5.798, 7.898, 7.923], [2.97, 10.171, 12.726], [3.02, 12.15, 11.175], [9.8, 0.735, 11.266], [10.916, 4.116, 11.917], [8.084, 5.905, 10.936], [0.946, 12.492, 9.917], [11.14, 3.797, 7.55], [0.854, 14.09, 8.106], [12.18, 0.964, 10.565], [12.372, 9.751, 9.557], [13.723, 0.24, 4.094], [5.397, 4.304, 9.4], [0.404, 10.409, 8.859], [9.711, 4.344, 9.691]], "Sb": [[9.179, 0.863, 7.407], [2.932, 13.278, 6.548], [7.565, 1.248, 2.652], [11.463, 10.504, 14.002], [5.381, 12.753, 10.107], [12.314, 3.67, 1.832], [6.256, 4.791, 2.46], [8.818, 6.763, 5.168], [8.398, 12.753, 1.953], [4.806, 1.331, 1.629], [6.041, 2.058, 10.746], [12.267, 7.099, 10.11], [3.046, 9.449, 5.139], [9.541, 7.709, 7.892], [5.174, 3.807, 14.194], [6.222, 10.061, 10.7], [5.964, 7.473, 5.295], [5.398, 7.578, 1.954], [9.577, 8.02, 11.787], [9.365, 12.414, 8.376], [0.136, 13.544, 13.848], [0.239, 7.727, 12.014], [0.414, 10.621, 13.587], [11.005, 13.261, 0.627], [7.116, 11.555, 6.557], [4.34, 13.617, 4.019], [1.448, 2.452, 8.523], [1.167, 10.24, 2.142], [9.494, 3.446, 5.45], [2.107, 8.523, 9.415]], "Te": [[14.219, 6.733, 7.971], [11.194, 1.809, 3.679], [4.07, 3.655, 3.948], [12.886, 13.509, 6.802], [13.274, 3.021, 11.803], [12.67, 5.842, 3.771], [6.991, 13.668, 13.341], [2.018, 6.853, 5.38], [3.913, 1.568, 7.433], [9.458, 2.373, 13.418], [1.586, 12.983, 2.631], [0.545, 10.675, 6.195], [9.296, 5.783, 1.208], [11.292, 9.792, 7.05], [6.992, 4.044, 7.262], [13.091, 6.839, 0.121], [2.72, 2.035, 11.73], [9.87, 12.639, 4.499], [5.71, 11.216, 3.827], [2.301, 5.696, 11.774], [6.656, 0.635, 5.259], [5.872, 7.128, 13.407], [9.153, 9.281, 3.845], [12.672, 10.073, 3.052], [4.518, 10.839, 0.586], [3.3, 5.117, 7.989], [0.664, 2.505, 1.771], [0.454, 3.006, 5.838], [2.246, 6.659, 1.473]]}}, "run_times": ["melt and quench on a learned NEP in LAMMPS, and an anneal on PET-MAD-S 1.6, 6 runs (97 to 103 atoms): 909 to 1,128 s each on 4 vCPUs (AMD EPYC).", "r²SCAN+rVV10 relaxation in VASP, 6 runs (97 to 103 atoms): 392 to 1,558 s each on 16 vCPUs (AMD EPYC, Intel Xeon).", "r²SCAN response to a field in VASP, with no result, 3 runs: 75 to 131 s each on 16 vCPUs (AMD EPYC).", "r²SCAN+rVV10 elastic constants in VASP, 6 runs (97 to 103 atoms): 626 to 1,663 s each on 16 vCPUs (AMD EPYC, Intel Xeon).", "HSE06 levels in VASP, 4 runs (97 to 103 atoms): 142 to 355 s each on 16 vCPUs (AMD EPYC, Intel Xeon).", "r²SCAN optical spectrum in VASP, 4 runs (97 to 103 atoms): 380 to 627 s each on 16 vCPUs (AMD EPYC, Intel Xeon).", "r²SCAN response to a field in VASP (97 atoms): 4,604 s on 16 vCPUs (Intel Xeon).", "r²SCAN+rVV10 force constants in VASP (97 atoms): 760 s on 16 vCPUs (AMD EPYC)."]}